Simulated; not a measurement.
{"formula": "Hf3NbFe4", "space_group": "P4/mmm", "property": "orbital make-up of the electronic states", "method": {"name": "r²SCAN, with Löwdin's projections of the states", "program": "our DFT code", "known_error": "In our tests on 61 crystals, our DFT code and VASP agreed within 0.05 eV on a centre and 1 point on a share nine times in ten, but another choice of orbitals often changes a share by 10 to 60% of itself, and typically moves a centre by 0.1 eV, or by 0.3 for an early metal's d and 0.7 for a metal's p."}, "notes": ["Our DFT code projects the states on free atoms' orbitals, made orthogonal by Löwdin's method, and our own script averages over energy, so counts and shares are approximate.", "A shell's centre is the mean energy of the middle 80% of its filled states, over all its element's atoms, and its marks are the means around their 10% and 90% points. Its count includes its share of the bonds, so a formally empty shell has one too.", "Energies are from the Fermi level, and states are counted down to −12 eV, or −17 for Hf 5d and Nb 4d. A shell may have gaps between its marks, so its centre is a mean and needn't be a level. Weight in a distant band can pull a mark far out, and the centre too.", "Densities of states are of both spins, and are converged to about 5%, except beside narrow peaks and in dips. Those at the Fermi level are averaged over about 0.1 eV, so beside a steep edge they take in its tail.", "The rest of the states lies in shells that aren't named, such as most elements' outer s, or in no orbital, as between the atoms. Most metals' empty p shells aren't projected on, so their neighbours' counts and shares take in part of that weight.", "These states are calculated without spin–orbit coupling, which would split Hf 5d.", "The remaining notes are on the crystal's structure and ground state.", "r²SCAN puts the magnetic metals Cr, Fe and Co too low in energy beside many of their compounds, so one that has been made can seem unstable, most of all where that element is among its competing phases.", "r²SCAN can give a metal moments that are too large, or that the real one lacks, and can choose the wrong order."], "caution": "The crystal's structure or ground state is in some doubt; see the notes after the results.", "structure": {"cell": {"a": 3.11, "c": 12.601}, "sites": [["Hf", "1a", 0, 0, 0], ["Hf", "2g", 0, 0, 0.2505], ["Nb", "1b", 0, 0, 0.5], ["Fe", "2h", 0.5, 0.5, 0.1265], ["Fe", "2h", 0.5, 0.5, 0.3825]], "relaxed_in": "r²SCAN", "starting_structure": "a calculated one from the Alexandria database"}, "values": {"filled_shells": {"Hf 5d": {"electrons_per_atom": 3.2, "centre_eV": -2.39, "lower_mark_eV": -4.2, "upper_mark_eV": -0.9}, "Nb 4d": {"electrons_per_atom": 4.3, "centre_eV": -2.63, "lower_mark_eV": -4.3, "upper_mark_eV": -0.9}, "Fe 3d": {"electrons_per_atom": 6.9, "centre_eV": -1.78, "lower_mark_eV": -3.3, "upper_mark_eV": -0.7}}, "states_at_the_fermi_level_per_eV_per_atom": 0.49, "mean_states_per_eV_per_atom_in_ranges_from_the_fermi_level": {"−1.5 to 0 eV": 1.42, "−0.3 to 0 eV": 0.45, "0 to 0.3 eV": 0.54, "0 to 1.5 eV": 0.69}, "shares_at_the_fermi_level_percent": {"Fe 3d": 42, "Hf 5d": 22, "Nb 4d": 18, "the rest": 17}, "states_at_the_fermi_level_per_eV_per_atom_of_its_element": {"Hf 5d": 0.29, "Nb 4d": 0.72, "Fe 3d": 0.42}}, "ground_state": {"method": "r²SCAN", "program": "our DFT code", "energy_above_hull_meV_per_atom": 107, "magnetic_order": "antiferromagnetic"}, "notes_on_the_results": {"notes": ["Within 1.5 eV of the Fermi level the density of states, per eV and atom and averaged over about 0.1 eV, is highest (2.65) at −1.40 eV. It stays above half of that from −2.48 to −0.73 eV, which reaches beyond those 1.5 eV. Within 1.5 eV of the Fermi level it is lowest (0.44) at −0.15 eV.", "The remaining notes are on the crystal's structure and ground state.", "In its magnetic order, a distortion strains the crystal by up to 0.9%, which is averaged out in the structure that is given."]}, "run_times": {"this_property": ["Our DFT code, r²SCAN single point with density of states (16 atoms, 198 k-points, 1,386-point k-mesh for the density of states, spin-polarised): 2.6 min on 16 vCPUs (AMD EPYC)."]}}